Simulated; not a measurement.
{"formula": "Nd3Pt7Sb4", "space_group": "C2/m", "property": "electric field gradients and quadrupole couplings", "method": {"name": "r²SCAN", "program": "our DFT code", "known_error": "These runs use's own PAW data, which differ from the ground state's."}, "notes": ["The gradients are for atoms at rest. Vzz is the tensor's principal value of largest size. A coupling is the size of eQVzz/h, for the isotope's tabulated quadrupole moment Q (Stone, IAEA, INDC(NDS)-0833, 2021). A site's number counts its element's sites in the structure's order.", "Spin–orbit coupling is left out, which can move the gradients at and beside Pt and Sb. In our tests it moved some heavy elements' by next to nothing, and Bi's in Bi₂Se₃ by over half.", "In our tests on five metals of lanthanides with 4f in the core, each relaxed in both codes, our DFT code's and VASP's gradients at atoms other than the lanthanide and Pt differed by up to a quarter, and small ones and their asymmetries by more.", "Any hyperfine field from the 4f moments of Nd is left out.", "The remaining notes are on the crystal's structure and ground state.", "Nd is calculated as trivalent, with its 4f electrons held in the core, so their moment and levels are left out. Its PAW file is pslibrary's, regenerated with an added f projector that was set by agreement with VASP.", "The ground state's values with spin–orbit coupling are our DFT code's without it, plus the changes that VASP finds in r²SCAN, since our DFT code can't add it with our PAW files that hold 4f electrons in the core."], "caution": "Some of these results are doubtful; see the notes after them.", "values": {"sites": {"Nd1": {"Vzz_1e21_V_per_m2": null}, "Nd2": {"Vzz_1e21_V_per_m2": null}, "Pt1": {"Vzz_1e21_V_per_m2": 17.1, "asymmetry": 0.93, "Vzz_axis": "at 66° to its shortest bond (to Pt)"}, "Pt2": {"Vzz_1e21_V_per_m2": -7.78, "asymmetry": 0.84, "Vzz_axis": "along b"}, "Pt3": {"Vzz_1e21_V_per_m2": 8.51, "asymmetry": 0.24, "Vzz_axis": "along b"}, "Pt4": {"Vzz_1e21_V_per_m2": 8.44, "asymmetry": 0.19, "Vzz_axis": "towards a neighbouring Nd"}, "Sb1": {"Vzz_1e21_V_per_m2": 15.4, "asymmetry": 0.83, "isotope": "121Sb", "quadrupole_coupling_size_MHz": 202, "highest_NQR_line_MHz": 55.0}, "Sb2": {"Vzz_1e21_V_per_m2": 9.55, "asymmetry": 0.55, "isotope": "121Sb", "quadrupole_coupling_size_MHz": 125, "highest_NQR_line_MHz": 35.7}}}, "structure": {"cell": {"a": 16.662, "b": 4.308, "c": 10.453, "beta": 128.74}, "sites": [["Nd", "2a", 0, 0, 0], ["Nd", "4i", 0.3285, 0, 0.3162], ["Pt", "2c", 0, 0, 0.5], ["Pt", "4i", 0.1233, 0, 0.8466], ["Pt", "4i", 0.3288, 0, 0.7264], ["Pt", "4i", 0.4848, 0, 0.6798], ["Sb", "4i", 0.1379, 0, 0.4075], ["Sb", "4i", 0.3278, 0, 0.9736]], "relaxed_in": "r²SCAN", "starting_structure": "a measured one from the Crystallography Open Database"}, "ground_state": {"method": "r²SCAN", "program": "our DFT code", "energy_above_hull_meV_per_atom": 19, "magnetic_order_without_4f_moments": "none"}, "notes_on_the_results": {"notes": ["In 10²¹ V/m², Vzz comes out as −3.58 (asymmetry 0.41) at Nd1 and +8.08 (asymmetry 0.44) at Nd2. That isn't given as a value, since the 4f electrons are frozen as a round shell, which leaves out their own gradient.", "By Löwdin's projections in our DFT code, Pt1's d orbitals hold 9.05 electrons, and dxy + dx²−y² − (dxz + dyz)/2 − dz² is −0.04, with z along the axis of Vzz; Pt3's d orbitals hold 9.13 electrons, and dxy + dx²−y² − (dxz + dyz)/2 − dz² is −0.01, with z along the axis of Vzz; Pt4's d orbitals hold 9.05 electrons, and dxy + dx²−y² − (dxz + dyz)/2 − dz² is −0.07, with z along the axis of Vzz. These counts move charge from anions to cations, so they compare only between sites with like neighbours, and to about 0.03 electron. A positive imbalance makes Vzz more positive, but uneven p orbitals, which aren't counted, often outweigh it.", "The gradient at Pt1, Pt2, Pt3 and Pt4 is what is left of large parts that cancel.", "At Sb1 and Sb2, a coarser mesh of k-points may change the gradient by up to a quarter, or by 0.04 × 10²¹ V/m² where it is small.", "We haven't compared a gradient at Pt1, Pt2, Pt3 and Pt4 with measurement, so the known error doesn't cover it.", "Where the asymmetry is near 1, Vzz's sign and axis say little."]}, "run_times": {"this_property": ["Our DFT code, r²SCAN single point with electric field gradients (14 atoms, 648 k-points): 1.7 min on 16 vCPUs (Intel Xeon).", "Our DFT code, r²SCAN single point with electric field gradients on a coarser k-mesh as a check (14 atoms, 288 k-points): 3.0 min on 4 vCPUs (Intel Xeon).", "Our DFT code, r²SCAN single point (14 atoms, 288 k-points): 29 s on 16 vCPUs (AMD EPYC).", "Together these used 47 vCPU-minutes."]}}